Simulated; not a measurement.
{"formula": "K2TlCu3F12", "space_group": "C2/m", "property": "altermagnetism and spin splitting", "method": {"name": "r²SCAN", "program": "dft", "known_error": "Its classing of a given order agreed with a second analysis for all 137 antiferromagnets in our tests, so it is as sure as the calculated order and structure."}, "notes": ["These values belong to the calculated collinear order, which may well not be the real one, and another order would have others.", "In the calculated order, spins are opposed in all of the Cu1–Cu2 pairs at 3.58 Å and in none of the Cu2–Cu2 pairs at 3.64 Å. An element's sites are numbered as they come in the structure. The real crystal's pattern can be another.", "The values leave out spin–orbit coupling.", "The remaining notes are on the crystal's structure and ground state.", "Without a U, r²SCAN can turn an insulating oxide or halide with moments into a metal.", "r²SCAN can give a metal moments that are too large, or that the real one lacks, and can choose the wrong order."], "caution": "The crystal's structure or ground state is in some doubt; see the notes after the results.", "structure": {"cell": {"a": 12.151, "b": 7.286, "c": 7.627, "beta": 128.05}, "sites": [["K", "4i", 0.3702, 0, 0.6898], ["Tl", "2a", 0, 0, 0], ["Cu", "2c", 0, 0, 0.5], ["Cu", "4e", 0.25, 0.25, 0], ["F", "4i", 0.1139, 0, 0.3373], ["F", "4i", 0.2351, 0, 0.0843], ["F", "8j", 0.0869, 0.2857, 0.9689], ["F", "8j", 0.1373, 0.1804, 0.6833]], "relaxed_in": "r²SCAN", "starting_structure": "a calculated one from the Alexandria database"}, "values": {"is_altermagnet": false, "largest_spin_moment_within_a_sphere_μB": 0.99}, "ground_state": {"method": "r²SCAN", "program": "dft", "energy_above_hull_meV_per_atom": 29, "magnetic_order": "antiferromagnetic", "kind_of_order_is_decided_in_this_method": false}, "notes_on_the_results": {"notes": ["It isn't an altermagnet, since a translation takes one spin's atoms to the other's, which makes the two spins' bands the same at every k-point. None of the orders that were searched is one.", "The remaining notes are on the crystal's structure and ground state.", "The crystal's relaxation began in space group R-3m with 18 atoms in the primitive cell, and didn't keep that symmetry.", "The magnetic order is undecided, since the lowest states are too close to rank with confidence."]}}